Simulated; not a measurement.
{"formula": "V2Se3", "space_group": "C2/m", "property": "one free layer's structure and bands, and the energy to peel it off the crystal", "method": {"name": "r²SCAN+rVV10, with HSE06 for the gap that is marked so", "program": "dft", "known_error": "Layers with moments or a Hubbard U are all but untested against measurement, and in our tests of r²SCAN+rVV10 on others its exfoliation energies lay within the wide scatter of measurements for three crystals and 35% under the one measurement for a fourth, the gaps of 11 monolayers were on average a fifth narrower than tunnelling spectra give on a substrate (which itself narrows them), and the ionisation energies of three dichalcogenides were within 0.15 eV of the usual values on a substrate, so that with the narrow gaps their affinities came out 0.4 to 0.6 eV too large, while wide-gap BN's ionisation energy was 1.5 eV too small. Those tests were all without HSE06."}, "notes": ["The gap is called direct or indirect in the zone of the layer's magnetic cell.", "Here k is in the reciprocal vectors of the layer's cell.", "The layer's values leave out spin–orbit coupling.", "The free layer keeps the order of spins that it has within the crystal, and no other was tried.", "The crystal's spins or orbitals distort it. The bulk structure given here averages that out, but the layer keeps it, and its strain and contacts are counted from the distorted crystal.", "The shortest contact between the crystal's layers is Se–Se.", "The layer was relaxed with about 14 Å of vacuum between its images, keeping its symmetry, and wasn't tested for distortions or unstable vibrations. Its cell is converged to about 0.3% by its stress, with any steps made between relaxations in fixed cells.", "The space group and the ground state are the bulk crystal's, as are the sizes of the errors in the later notes, though their warnings about the method hold for the layer too.", "The remaining notes are on the crystal's structure and ground state.", "Without a U, the gap in r²SCAN+rVV10 of a compound with moments on an open d shell can be several times too narrow.", "r²SCAN+rVV10 can choose the wrong magnetic order, or give one to a crystal that really has none."], "caution": "Some of these results are doubtful; see the notes after them.", "values": {"exfoliation_energy_meV_per_Å2": 21.1, "exfoliation_energy_meV_per_atom": 65, "layer_band_gap_eV": 0.43, "layer_gap_is_direct": true, "layer_valence_top_at": "k = (0.5, −0.5)", "layer_conduction_bottom_at": "k = (0.5, −0.5)", "layer_band_gap_hse06_eV": 0.66, "layer_ionisation_energy_eV": 5.54, "layer_electron_affinity_eV": 5.11, "layer_magnetic_order": "antiferromagnetic", "layer_thickness_between_outermost_nuclei_Å": 4.29, "layer_strain_when_freed_percent": {"least": -0.2, "greatest": 0.1}, "layer_spacing_in_the_crystal_Å": 6.56, "shortest_contact_between_layers_Å": 3.61}, "structure": {"free_layer": {"layer_group_in_its_standard_setting": "p-1", "cell": {"a": 6.474, "b": 9.636, "gamma": 99.7}, "columns": ["element", "x", "y", "height_Å", "moment_within_its_sphere_μB"], "atoms": [["V", 0.156, 0.6026, -0.568, -0.8], ["V", 0.656, 0.6026, -0.568, 0.8], ["V", 0.4648, 0.8634, -0.193, -1.29], ["V", 0.9648, 0.8634, -0.193, 1.29], ["V", 0.0352, 0.1366, 0.193, 1.29], ["V", 0.5352, 0.1366, 0.193, -1.29], ["V", 0.344, 0.3974, 0.568, 0.8], ["V", 0.844, 0.3974, 0.568, -0.8], ["Se", 0.4248, 0.7021, -2.145, 0.04], ["Se", 0.9248, 0.7021, -2.145, -0.04], ["Se", 0.256, 0.0232, -1.506, 0.0], ["Se", 0.756, 0.0232, -1.506, 0.0], ["Se", 0.0862, 0.353, -1.251, -0.02], ["Se", 0.5862, 0.353, -1.251, 0.02], ["Se", 0.4138, 0.647, 1.251, 0.02], ["Se", 0.9138, 0.647, 1.251, -0.02], ["Se", 0.244, 0.9768, 1.506, 0.0], ["Se", 0.744, 0.9768, 1.506, 0.0], ["Se", 0.0752, 0.2979, 2.145, -0.04], ["Se", 0.5752, 0.2979, 2.145, 0.04]], "relaxed_in": "r²SCAN+rVV10"}, "bulk_crystal": {"cell": {"a": 13.128, "b": 3.243, "c": 11.438, "beta": 123.93}, "sites": [["V", "4i", 0.0824, 0, 0.1363], ["V", "4i", 0.2584, 0, 0.6038], ["Se", "4i", 0.0831, 0, 0.356], ["Se", "4i", 0.3103, 0, 0.2938], ["Se", "4i", 0.398, 0, 0.0257]], "relaxed_in": "r²SCAN+rVV10", "starting_structure": "a calculated one, made by putting other elements into a structure from the Materials Project or the Crystallography Open Database and relaxing it with the learned potential PET-OMat"}}, "ground_state": {"method": "r²SCAN+rVV10", "program": "dft", "energy_above_hull_meV_per_atom": 158, "magnetic_order": "antiferromagnetic"}, "notes_on_the_results": {"notes": ["Where the edges lie is less sure than the gap, since other valleys may come close.", "In HSE06, by the DFT code, at the same positions and without spin–orbit coupling, the layer's gap is 0.66 eV. The crystal's gap in HSE06 is 0.37 eV.", "The cell given is the layer's magnetic one, with 2 times the area of its chemical cell.", "Another pattern of opposed spins may be lower in the crystal.", "The remaining notes are on the crystal's structure and ground state.", "Another structure of this formula, one built by analogy in space group P-1, lies 151 meV per atom below the crystal.", "In its magnetic order, a distortion strains the crystal by up to 0.3% and shifts atoms by up to 0.04 Å, which is averaged out in the structure that is given."]}, "run_times": {"this_property": ["r²SCAN+rVV10 single point, 12 runs (20 atoms, spin-polarised): from 21 s (20 k-points, cell with vacuum) to 44 s (120 k-points) on 16 vCPUs (AMD EPYC), summing to 6.2 min.", "r²SCAN+rVV10 relaxation in a fixed cell, 5 runs (20 atoms, 20 k-points, spin-polarised, cell with vacuum): from 21 s to 44 s (both of those: 5 steps) on 16 vCPUs (AMD EPYC), summing to 2.6 min.", "r²SCAN+rVV10 single point with band energies, 3 runs (20 atoms, 20 k-points, spin-polarised, cell with vacuum): from 66 s (bands at 45 k-points) to 1.9 min (bands at 77 k-points) on 16 vCPUs (AMD EPYC), summing to 4.8 min.", "HSE06 single point with band energies (20 atoms, 6 k-points, bands at 4 k-points, spin-polarised, cell with vacuum): 77 s on 32 vCPUs (AMD EPYC).", "HSE06 single point with band energies (20 atoms, 18 k-points, bands at 5 k-points, spin-polarised): 1.9 min on 16 vCPUs (AMD EPYC).", "PBEsol+U single point, 12 runs (20 atoms, spin-polarised): from 11 s (8 k-points) to 63 s (4 k-points, cell with vacuum) on 4 vCPUs, summing to 4.5 min.", "PBEsol+U search for the lowest filling of the orbitals, 2 runs (20 atoms, spin-polarised, light settings): 3.4 min (4 k-points, cell with vacuum) and 4.8 min (8 k-points) on 4 vCPUs.", "HSE06 single point (20 atoms, 6 k-points, spin-polarised, cell with vacuum): 13 min on 32 vCPUs (AMD EPYC).", "HSE06 single point (20 atoms, 18 k-points, spin-polarised): 9.6 min on 16 vCPUs (AMD EPYC).", "Together these used 15 vCPU-hours."]}}